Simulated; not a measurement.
{"formula": "LuSi", "space_group": "Cmcm", "property": "relaxed structure and ground state", "method": {"name": "r²SCAN+D3", "program": "dft", "in_general": "The crystal is relaxed with density functional theory in a plane-wave PAW code, using r²SCAN+D3, with spin. That is r²SCAN, a meta-GGA functional, with the D3(BJ) correction for dispersion forces. DFT starts from a learned potential's guess (PET-MAD or PET-OMat) where that lies near the starting structure, and from the starting structure too where the guess goes far. A few collinear magnetic orders are tried wherever a moment survives, and the relaxation keeps the starting symmetry unless such an order lowers it. All this is at 0 K, for perfectly ordered crystals, without zero-point energy, spin–orbit coupling or a Hubbard U. D3 adds an attraction between pairs of atoms, whose strength goes by their elements and their numbers of neighbours. It is used with Becke–Johnson damping and without its three-body term. D4 has one, but its pair terms differ too, since they depend on charges and have other fitted numbers. In the binding between layers, chains or molecules, that difference outweighed the triples in about half of 38 crystals that we compared. For some elements the pairs' strength can change abruptly with the number of neighbours, which put steps of up to 75 meV per atom in the energies of their measured crystals as we scaled the cells. Such steps turned up with Cr, Mn, Fe, Co, Ni, Ge, Mo, Tc, Ru, Pd, In, Sn, W, Re, Tl and Pb, though seldom with some of them."}, "values": {"volume_Å3_per_atom": 19.52, "density_g_per_cm3": 8.64, "formation_energy_eV_per_atom": -0.888, "band_gap_eV": 0.0, "magnetic_order": "none"}, "structure": {"cell": {"a": 4.112, "b": 10.177, "c": 3.731}, "sites": [["Lu", "4c", 0, 0.1405, 0.25], ["Si", "4c", 0, 0.4213, 0.25]], "relaxed_in": "r²SCAN+D3", "starting_structure": "a calculated one from the Materials Project", "before_relaxation": {"space_group": "Cmcm", "cell": {"a": 4.155, "b": 10.261, "c": 3.744}, "sites": [["Lu", "4c", 0, 0.1407, 0.25], ["Si", "4c", 0, 0.4216, 0.25]]}}, "notes_on_the_results": {"notes": ["Relaxed LuSi: space group Cmcm, 4 atoms in the primitive cell, 19.52 Å³ per atom, 8.64 g/cm³", "Neighbours: Lu has 7 Si (4 at 2.85, 1 at 2.86 and 2 at 3.03 Å) and 6 Lu (2 at 3.41 and 4 at 3.56 Å). Si has 2 Si at 2.46 Å (99° apart) and 7 Lu (4 at 2.85, 1 at 2.86 and 2 at 3.03 Å).", "Formation energy: −0.888 eV per atom, from hcp Lu (space group P6_3/mmc, ferromagnetic in r²SCAN+D3, unlike the real metal; the moments lower it by about 25 meV per atom) and Si (space group Fd-3m).", "Magnetism: no moments. No lower state came from starting with parallel spins.", "Band gap (r²SCAN+D3): none, so it is a metal. The density of states at the Fermi level, averaged over about 0.1 eV, is 0.41 per eV per atom."]}, "run_times": {"this_calculation": ["r²SCAN+D3 single point, 4 runs (4 atoms): from 4 s (120 k-points, spin-polarised) to 9 s (400 k-points, spin-polarised, light settings) on 4 vCPUs, summing to 27 s.", "r²SCAN+D3 relaxation (4 atoms, 480 k-points, 6 steps): 7 s on 4 vCPUs (AMD EPYC).", "r²SCAN+D3 relaxation (4 atoms, 2,646 k-points, 5 steps): 18 s on 16 vCPUs (Intel Xeon).", "r²SCAN+D3 single point with band energies (4 atoms, 576 k-points, bands at 424 k-points): 14 s on 4 vCPUs (AMD EPYC).", "s-dftd3, D3 dispersion energies at several volumes (4 atoms): 1 s on 4 vCPUs (AMD EPYC).", "Together these used 8.1 vCPU-minutes."]}}